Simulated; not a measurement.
{"formula": "Bi2GeO5", "space_group": "Cmc2_1", "property": "point defect", "of": {"defect": "F on O's site", "site": ["O", "8b", 0.0959, 0.1682, 0.4065]}, "method": {"name": "HSE06 supercell at one k-point, with the atoms relaxed from where r²SCAN left them after a search in PBEsol, and corrected for its size, with r²SCAN's changes of energy in a larger supercell of 144 atoms", "program": "VASP 6.6.1, with our DFT code for the band gap and the permittivities, and pydefect 0.10.1 for the correction", "known_error": "Twenty donors' levels were 0.13 eV from measured ones on average, but the eight deeper than 0.1 eV were 0.3 off and the worst 1.2; those tests had no larger supercell and no relaxation in the hybrid."}, "notes": ["Only the nearest neighbours are listed, so longer bonds may be left out. An element's sites are numbered in the order in which the structure lists them.", "In such a compound of Bi, HSE06's gap may be too wide as well as too narrow, and the levels' depths err with it.", "The remaining notes are on the crystal's structure and ground state.", "With spin–orbit coupling a gap in r²SCAN is usually too narrow, so it needn't be nearer the real one than the gap without."], "caution": "The crystal's structure or ground state is in some doubt; see the notes after the results.", "values": {"host_band_gap_eV": 3.79, "stable_charges": [1, -1], "transition_levels": [{"charges": "+1/-1", "above_valence_band_eV": 2.96, "below_conduction_band_eV": 0.83}]}, "structure": {"cell": {"a": 15.722, "b": 5.519, "c": 5.401}, "sites": [["Bi", "8b", 0.1684, 0.2193, 0], ["Ge", "4a", 0, 0.3138, 0.4578], ["O", "4a", 0, 0.4163, 0.7719], ["O", "8b", 0.0959, 0.1682, 0.4065], ["O", "8b", 0.2481, 0.0146, 0.7236]], "relaxed_in": "r²SCAN", "starting_structure": "a calculated one from the Materials Project"}, "ground_state": {"method": "r²SCAN", "program": "our DFT code", "energy_above_hull_meV_per_atom": 9, "magnetic_order": "none"}, "notes_on_the_results": {"notes": ["Charges from +1 to −1 were calculated, in a supercell of 64 atoms whose images lie 9.9 Å apart. There, at one mean-value k-point, away from Γ, VASP relaxed 32 defect structures with PBEsol, and then, with r²SCAN, the best at each charge that the defect held. A relaxation stops, often at its first step in the second functional, once it is predicted to gain under 4 meV more in the first or 8 meV in the second, and that gain is counted. One that runs out of steps may have up to 50 meV left. The size correction (after Kumagai and Oba) uses a static permittivity of 21 to 41 by axis. Each of three sites of O had its own search through the charges. The numbers here are for the site O2, on which the defect costs least in r²SCAN, to within 0.05 eV, at a charge of −1.", "VASP then relaxed the perfect cell and four of the defect's structures in HSE06, on the same lattice. The perfect cell's atoms moved by up to 0.03 Å, which gained 0.09 eV, and the defect's structures were given the same moves beforehand. The valence-band top is the perfect cell's highest level, moved by r²SCAN's step from its k-point to the true top. The gap of 3.79 eV is HSE06's by our DFT code on r²SCAN's structure, plus the 0.03 eV by which relaxing widened it at the cell's k-point. These values leave out spin–orbit coupling, which narrows the ground state's gap by 0.27 eV.", "With r²SCAN, VASP also relaxed the states that are stable or nearly so in a larger supercell, of 144 atoms whose images lie 12.6 Å apart, and corrected them likewise. That changed their energies by −0.02 eV at +1, +0.04 eV at 0 and 0.00 eV at −1. HSE06 wasn't run in that cell, and its energies at those charges are given the same changes.", "As the Fermi level rises through the gap, the defect's charge goes from +1 to −1. (+1/−1) lies 2.96 eV above the valence-band top and 0.83 eV below the conduction-band bottom. It takes more than one electron at once (negative U), and there the charge 0 lies 0.63 eV higher.", "Counting from the valence-band top, the study from r²SCAN's energies, in HSE06's gap of 3.76 eV on r²SCAN's structure, has (+1/−1) at 2.85 eV.", "At a charge of +1, it has 1 Ge at 1.79 Å, where O had 1 Ge at 1.72 Å. At a charge of −1, it has 1 Ge at 1.96 Å and 2 Bi at 2.61 to 2.66 Å, where O had 1 Ge at 1.72 Å and 2 Bi at 2.47 Å, and one O atom has moved 1.5 Å away from the defect's site.", "The defect's own relaxation in HSE06 gained 0.02 eV at +1, 0.15 eV at 0 and 0.04 eV at −1.", "The levels on the other sites are only for information, and are from r²SCAN's energies in the first supercell, counted from HSE06's valence-band top. On O3 it costs 0.51 eV less in mid-gap, and has (+1/−1) at 3.16 eV. On O1 it costs 0.94 eV more in mid-gap, and has (+1/−1) at 2.55 eV.", "The remaining notes are on the crystal's structure and ground state.", "Learned potentials relaxed some other structures of this formula and put them higher, and DFT didn't calculate them, so one may still be lower.", "Without spin–orbit coupling, a wide gap in r²SCAN of an oxide of Bi is typically within about 10% of the measured edge of absorption."]}, "run_times": {"this_property": ["Our DFT code, r²SCAN single point (16 atoms, 36 k-points): 23 s on 4 vCPUs (Intel Xeon).", "Our DFT code, HSE06 single point with band energies (16 atoms, 24 k-points, bands at 2 k-points): 41 s on 16 vCPUs (AMD EPYC).", "Our DFT code, r²SCAN single point with band energies (16 atoms, 100 k-points, bands at 4 k-points): 21 s on 4 vCPUs (AMD EPYC).", "Our DFT code, r²SCAN DFPT Γ-point phonons, permittivity and Born charges with their ground state (16 atoms, 36 k-points, further k-points of its own for the field's response): 37 s on 16 vCPUs (AMD EPYC).", "Our DFT code, r²SCAN DFPT Γ-point phonons with their ground state (16 atoms, 200 k-points): 93 s on 16 vCPUs (AMD EPYC).", "pydefect, finite-size charge corrections, 38 runs: 2 to 3 s each on 4 vCPUs (AMD EPYC), summing to 85 s.", "Its runs, timed or not, include those on the perfect crystal, and the semilocal search for the defect's structures."]}}